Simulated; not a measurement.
{"formula": "LiSbBr6", "space_group": "C2/m", "property": "orbital make-up of the electronic states", "method": {"name": "r²SCAN+rVV10, with Löwdin's projections of the states", "program": "our DFT code", "known_error": "In our tests on 61 crystals, our DFT code and VASP agreed within 0.05 eV on a centre and 1 point on a share nine times in ten, but another choice of orbitals often changes a share by 10 to 60% of itself, and typically moves a centre by 0.1 eV, or by 0.3 for an early metal's d and 0.7 for a metal's p."}, "notes": ["Our DFT code projects the states on free atoms' orbitals, made orthogonal by Löwdin's method, and our own script averages over energy, so counts and shares are approximate.", "A shell's centre is the mean energy of the middle 80% of its filled states, over all its element's atoms, and its marks are the means around their 10% and 90% points. Its count includes its share of the bonds, so a formally empty shell has one too.", "Energies are from the valence-band top, and states are counted down to −17 eV. A shell may have gaps between its marks, so its centre is a mean and needn't be a level. Weight in a distant band can pull a mark far out, and the centre too.", "The shares of the highest filled and the lowest empty state are means over any states that are degenerate with them. Those within 0.3 eV can differ, since a flatter band nearby can outweigh that state.", "The rest of the states lies in shells that aren't named, such as most elements' outer s, or in no orbital, as between the atoms. Most metals' empty p shells aren't projected on, so their neighbours' counts and shares take in part of that weight.", "These states are calculated without spin–orbit coupling, which would split Br 4p and Sb 5p."], "caution": "The crystal's structure or ground state is in some doubt; see the notes after the results.", "structure": {"cell": {"a": 8.462, "b": 13.144, "c": 6.679, "beta": 129.51}, "sites": [["Li", "2a", 0, 0, 0], ["Sb", "2c", 0, 0, 0.5], ["Br", "4i", 0.3169, 0, 0.5252], ["Br", "8j", 0.1593, 0.1364, 0.8576]], "relaxed_in": "r²SCAN+rVV10", "starting_structure": "a calculated one from the Alexandria database"}, "values": {"filled_shells": {"Sb 5s": {"electrons_per_atom": 1.4, "centre_eV": -9.75, "lower_mark_eV": -15.0, "upper_mark_eV": -8.4}, "Sb 5p": {"electrons_per_atom": 2.4, "centre_eV": null, "lower_mark_eV": null, "upper_mark_eV": -3.5}, "Br 4p": {"electrons_per_atom": 5.3, "centre_eV": -1.35, "lower_mark_eV": -3.7, "upper_mark_eV": -0.3}}, "shares_within_0.3_eV_of_the_valence_band_top_percent": {"Br 4p": 100}, "shares_within_0.3_eV_of_the_conduction_band_bottom_percent": {"Br 4p": 68, "Sb 5s": 29, "Sb 5p": 1, "the rest": 3}, "shares_of_the_highest_filled_state_percent": {"Br 4p": 100}, "shares_of_the_lowest_empty_state_percent": {"Br 4p": 67, "Sb 5s": 30, "the rest": 4}}, "ground_state": {"method": "r²SCAN+rVV10", "program": "our DFT code", "energy_above_hull_meV_per_atom": 36, "magnetic_order": "none"}, "notes_on_the_results": {"notes": ["Part of Sb 5p lies far down, among the s bands, which pull its lower mark down to −14.0 eV, and can pull its centre too, which comes out at −5.91 eV, so neither is given as a value.", "The remaining notes are on the crystal's structure and ground state.", "At its size, the gap in r²SCAN+rVV10 is typically 20 to 40% too narrow, by our tests, and can be under half the real one."]}, "run_times": {"this_property": ["Our DFT code, r²SCAN+rVV10 single point with density of states (8 atoms, 5×5×5 k-mesh, 10×10×10 k-mesh for the density of states): 54 s on 16 vCPUs (Intel Xeon)."]}}